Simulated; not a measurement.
{"formula": "Sr2CaGa", "space_group": "I-4", "property": "electric field gradients and quadrupole couplings", "method": {"name": "r²SCAN", "program": "dft", "known_error": "These runs use the DFT code's usual PAW data, as the ground state did."}, "notes": ["The gradients are for atoms at rest. Vzz is the tensor's principal value of largest size. A coupling is the size of eQVzz/h, for the isotope's tabulated quadrupole moment Q (Stone, IAEA, INDC(NDS)-0833, 2021). A site's number counts its element's sites in the structure's order.", "The gradients are those of the magnetic state, whose order, uneven filling of the orbitals or slight distortion can give a site a gradient or an asymmetry that the structure's symmetry forbids. Where it makes a site's atoms differ, the largest is given. An NQR line leaves out the hyperfine field of that order, which would split it."], "caution": "Some of these results are doubtful; see the notes after them.", "structure": {"cell": {"a": 13.366, "c": 6.86}, "sites": [["Sr", "8g", 0.0342, 0.1344, 0.2351], ["Sr", "8g", 0.0829, 0.6235, 0.9916], ["Ca", "8g", 0.1673, 0.7224, 0.5209], ["Ga", "8g", 0.0601, 0.2081, 0.7314]], "relaxed_in": "r²SCAN", "starting_structure": "a calculated one from the Alexandria database"}, "values": {"sites": {"Sr1": {"Vzz_1e21_V_per_m2": 3.6, "asymmetry": 0.84, "isotope": "87Sr", "quadrupole_coupling_size_MHz": 26.6, "highest_NQR_line_MHz": 4.17}, "Sr2": {"Vzz_1e21_V_per_m2": 5.89, "asymmetry": 0.94, "isotope": "87Sr", "quadrupole_coupling_size_MHz": 43.5, "highest_NQR_line_MHz": 6.69}, "Ca": {"Vzz_1e21_V_per_m2": -2.28, "asymmetry": 0.82, "isotope": "43Ca", "quadrupole_coupling_size_MHz": 2.25, "highest_NQR_line_MHz": 0.447}, "Ga": {"Vzz_1e21_V_per_m2": 3.06, "asymmetry": 0.7, "Vzz_axis": "at 56° to its shortest bond (to Ca)", "isotope": "69Ga", "quadrupole_coupling_size_MHz": 12.6, "highest_NQR_line_MHz": 6.81}}}, "ground_state": {"method": "r²SCAN", "program": "dft", "energy_above_hull_meV_per_atom": null, "magnetic_order": "ferromagnetic", "kind_of_order_is_decided_in_this_method": false}, "notes_on_the_results": {"notes": ["At Sr1, Sr2 and Ca, a coarser mesh of k-points may change the gradient by up to a quarter, or by 0.04 × 10²¹ V/m² where it is small.", "Where the asymmetry is near 1, Vzz's sign and axis say little.", "The remaining notes are on the crystal's structure and ground state.", "The magnetic order is undecided, since the lowest states are too close to rank with confidence. DFT often gives a metal weak moments that the real one lacks, so this one's may not be real.", "We don't give the energy above the hull, which is in doubt."]}, "run_times": {"this_property": ["r²SCAN single point with electric field gradients (16 atoms, 320 k-points, spin-polarised): 2.0 min on 16 vCPUs (Intel Xeon).", "r²SCAN single point with electric field gradients on a coarser k-mesh as a check (16 atoms, 160 k-points, spin-polarised): 96 s on 16 vCPUs (Intel Xeon).", "Together these used 58 vCPU-minutes."]}}